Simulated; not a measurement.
{"property": "migration barrier of a dopant or an impurity", "host": "GaN", "host_structure": "wurtzite", "guest": "Fe", "defect": "interstitial Fe", "charge": 1, "unpaired_electrons": 3, "choice_of_charge": "A rough first look in r²SCAN tried the charges +3, +2, +1 and 0. This one was taken as the lowest of those over part of the gap. It needn't be the stable one at a given Fermi level.", "definition": "The highest point of the lowest path that was found on which the guest can travel without end in at least one direction, counted from the defect's lowest form (a form is a relaxed local minimum), at a fixed charge and spin. As for diffusion in equilibrium, the path needn't pass through that form, though a guest that starts there has to get out of it first. The guest may take a host atom's site while that atom stays beside it (within 3.3 Å for the lowest form, unless the path has a lower one, and about 4.7 Å on the way, or 0.3 Å more in the larger cell). It leaves out the energy to form the defect, and any trapping at others.", "method": "Plane-wave PAW DFT in our DFT code, on the host's r²SCAN lattice, with the supercell fixed and all atoms free. Forms were relaxed from many starts and joined by climbing-image elastic bands, in r²SCAN at 420 eV, in 96 sites with one mean-value k-point. The search then went on from its low forms and hops in 300 sites with one mean-value k-point. In all it took 182 relaxations and 143 bands in r²SCAN. r²SCAN's barrier is from single points on the deciding structures, at 520 eV with 2×2×2 k-points. HSE06's adds to each of those the change from r²SCAN to HSE06 in the 96-site cell, where both relaxed the forms and the bands. HSE06 had no search of its own. The number of unpaired electrons was held, and a path on which it changes could be lower. A charged cell has a uniform background, and no correction, which would nearly cancel in a barrier. There is no zero-point, thermal, spin–orbit or added dispersion term.", "known_errors": "Against measured barriers of interstitials, r²SCAN missed 13 in covalent semiconductors, mostly silicon, by 0.11 eV on average (at worst 0.75 too low); 5 of H, Li and He in TiO₂, SnO₂ and In₂O₃ by 0.42 eV on average (at worst 1.15 too low); and 10 loosely measured ones, most in nitrides, by 0.43 eV on average (at worst 1.15 too low). HSE06 did about as well. None was of a halogen or in HfO₂, ZrO₂ or Al₂O₃, and a measured barrier can include trapping or be along a harder direction. The search can miss a lower form or path. A second one, with other random starts and twice the effort, moved 3 of 97 barriers by over 0.1 eV. VASP, on the same structures, came within 0.02 eV of 18 r²SCAN barriers of closed-shell defects in hosts with a gap, on average, and 0.11 at worst.", "migration_barrier_eV": {"r2SCAN": 0.83, "HSE06": 0.96}, "r2SCAN_barrier_is_for_travel": "within the (0 0 1) plane", "directions": {"about": "These are r²SCAN's as relaxed, and those by extent count from form A. Directions and planes are in the conventional cell, and stand for their equivalents, which together may span more dimensions than one path does. All but the lowest had a lighter search, and so are upper bounds.", "r2SCAN_barriers_by_extent_of_travel_eV": {"within the (0 0 1) plane": 0.83, "in all three dimensions": 1.44}}, "path": {"about": "Structures and energies here are r²SCAN's as relaxed, before the final single points, and energies count from form A. A letter stands for all of a form's copies by symmetry, and a hop may be taken either way. Up to five of the lowest forms are listed, with those on the path. Other atoms than those named may lie well off their sites.", "forms": {"A": {"r2SCAN_energy_eV": 0.0, "is": "Fe between the sites. Nearest to the guest are 2 N at 1.86 to 1.88 Å, 1 N at 2.16 Å and 1 Ga at 2.16 Å."}, "B": {"r2SCAN_energy_eV": 0.03, "is": "Fe between the sites. Nearest to the guest are 3 N at 2.10 Å, 3 Ga at 2.29 Å, 3 N at 2.51 Å and at least 3 Ga at 2.52 Å."}, "C": {"r2SCAN_energy_eV": 0.58, "is": "Fe between the sites. Nearest to the guest are 2 N at 1.81 to 1.84 Å and 1 Ga at 2.16 Å."}}, "hops": [{"hop": 1, "between": ["A", "B"], "largest_moves": "Fe by 0.7 Å", "r2SCAN_energies_along_it_eV": [0.0, 0.07, 0.21, 0.09, 0.03]}, {"hop": 2, "between": ["C", "B"], "largest_moves": "Fe by 1.6 Å", "r2SCAN_energies_along_it_eV": [0.58, 0.83, 0.63, 0.24, 0.03], "is_the_highest": true, "its_moments_or_occupations_change_on_the_way": true}], "a_sequence_of_hops_that_repeats": [1, 2, 2, 1], "at_the_highest_saddle": "Nearest to the guest are 2 N at 1.80 to 1.93 Å, 1 Ga at 2.16 Å and 1 N at 2.24 Å."}, "other_spins_with_energies_over_this_lowest_form": [{"unpaired_electrons": 1, "lowest_form_eV": {"r2SCAN_in_the_smaller_cell": 0.66}, "top_of_its_path_eV": {"r2SCAN_in_the_smaller_cell": 1.55}}], "r2SCAN_as_relaxed_by_sites_in_the_supercell_eV": {"96": 0.82, "300": 0.83, "96, for the larger cell's form and saddle": 0.82}, "structures": {"about": "The cells are the host's r²SCAN ones. The atoms are those within 4.5 Å of the guest, in Å from it, as r²SCAN relaxed them. The saddle needn't lie beside the lowest form.", "space_group": "P6_3mc (186)", "conventional_cell_ang": [[3.183, 0.0, 0.0], [-1.591, 2.757, 0.0], [0.0, 0.0, 5.183]], "supercell_ang": [[0.0, 0.0, 15.55], [15.915, 0.0, 0.0], [-7.957, 13.783, 0.0]], "lowest_form": ["Fe 0.00 0.00 0.00", "N -1.28 1.33 0.20", "N 0.48 -1.81 0.22", "N 1.86 1.04 0.29", "Ga -1.52 -0.97 1.19", "Ga 0.32 2.16 1.03", "Ga 2.04 -0.85 1.03", "Ga -1.32 1.13 -1.80", "Ga 0.33 -1.76 -1.78", "Ga 1.91 1.07 -1.71", "N -1.31 -0.78 -2.32", "N 0.32 2.00 -2.34", "N 1.92 -0.78 -2.33", "N -1.34 -0.82 3.04", "N -2.97 -1.76 0.31", "N 0.30 2.00 2.94", "N 1.90 -0.79 2.94", "Ga -2.92 2.02 0.93", "Ga 0.32 -3.59 0.94", "Ga -2.89 -1.70 -1.66", "N 0.32 3.90 0.29", "Ga -1.30 1.07 3.56", "N 3.55 -1.72 0.30", "Ga 0.31 -1.72 3.57", "Ga 3.49 1.98 0.94", "Ga 1.90 1.06 3.55", "Ga 0.30 3.83 -1.67", "Ga 3.50 -1.70 -1.66", "N -2.93 2.00 -2.33", "N 0.30 -3.58 -2.32"], "highest_saddle": ["Fe 0.00 0.00 0.00", "N 0.62 -0.98 1.38", "N -1.03 0.05 -1.63", "Ga 0.96 -1.19 -1.52", "N -0.97 1.76 1.01", "Ga -1.17 -0.09 1.93", "Ga -1.03 1.95 -1.03", "Ga 2.28 -0.06 1.73", "Ga -2.56 -0.97 -0.91", "Ga 2.23 1.75 -0.96", "N 2.44 -0.04 -1.74", "N -2.62 -1.00 1.07", "N 2.23 1.76 1.01", "N 0.65 2.72 -1.60", "Ga 0.64 2.69 1.67", "Ga 0.64 -2.86 1.71", "N 0.69 -3.00 -1.71", "Ga -0.96 -0.04 -3.58", "N -1.00 -0.06 3.78", "Ga -0.95 -3.75 -0.94", "N -0.95 -3.73 1.01", "N -2.52 -2.80 -1.57", "N 3.83 -0.99 1.01", "Ga -2.56 2.71 1.66", "N -2.62 2.76 -1.61", "Ga 3.91 -1.00 -0.95", "Ga -2.56 -2.85 1.68", "N 0.67 -1.00 -4.11", "N 2.26 -0.06 3.67", "Ga 2.34 -0.03 -3.68", "N -4.14 -0.06 -1.57", "Ga 0.66 -1.00 4.26", "N 2.23 -3.74 1.01"]}, "warnings_in_any_run_including_those_set_aside": {"cutoff_below_recommended": "The cutoff of 420 eV is below the recommended 500 eV.", "changed_orbitals": "An atom's p, d or f electrons moved to other orbitals or atoms between two SCF runs.", "changed_spin": "The magnetic moment of an atom or the cell changed by 0.3 Bohr magnetons between two SCF runs.", "neb_electronic_states": "The barrier may be based on energies from two different electronic states.", "neb_end_point": "The last end point has a residual force of 0.105 eV/Å, so the barrier from this end point is underestimated.", "band_order_not_read": "Two electronic states cross at the path's highest point.", "barrier_in_doubt": "Irregular forces or failed SCFs left it unclear whether the highest-energy image is a first-order saddle point."}, "run_times": ["a first look at one charge, with several r²SCAN relaxations side by side, in our DFT code (97 atoms): 774 s on 16 vCPUs (AMD EPYC).", "a stretch of the search, which is many r²SCAN relaxations and elastic bands, in our DFT code, 14 runs (97 atoms): 2,236 to 7,662 s each on 16 vCPUs (AMD EPYC, Intel Xeon).", "r²SCAN single point, in our DFT code, 6 runs (97 atoms): 25 to 51 s each on 16 vCPUs (AMD EPYC, Intel Xeon).", "a stretch of the search, which is many r²SCAN relaxations and elastic bands, in our DFT code, 2 runs (301 atoms): 3,457 to 6,166 s each on 32 vCPUs (AMD EPYC).", "r²SCAN single point, at the higher cutoff and on the finer mesh, in our DFT code, 4 runs (301 atoms): 711 to 1,042 s each on 16 vCPUs (AMD EPYC).", "r²SCAN single point, at the higher cutoff and on the finer mesh, in our DFT code, 3 runs (301 atoms): 805 to 1,088 s each on 32 vCPUs (AMD EPYC).", "relaxations in r²SCAN and then in HSE06, in our DFT code, 2 runs (97 atoms): 361 to 391 s each on 16 vCPUs (AMD EPYC).", "elastic bands in r²SCAN and then in HSE06, with their ends' relaxations, in our DFT code, 2 runs (97 atoms): 1,640 to 1,990 s each on 16 vCPUs (AMD EPYC).", "HSE06 single point, in our DFT code (97 atoms): 386 s on 16 vCPUs (AMD EPYC)."]}